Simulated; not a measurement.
{"formula": "Sb8Se9S3", "space_group": "P-1", "property": "Seebeck coefficient against doping and temperature", "of": {"carriers": "holes"}, "method": {"name": "Boltzmann equation at a constant relaxation time, on r²SCAN's bands with spin–orbit coupling and without rVV10", "program": "The DFT code and BoltzTraP2 26.3.1"}, "notes": ["BoltzTraP2 interpolated the bands from 383 k-points that symmetry leaves distinct, and misses further points near the edges by about 2 meV.", "Each mass is that of one parabolic band with as many holes and the same conductivity or Seebeck coefficient. Those are of the holes alone, and count the undoped crystal's own among them.", "The values without an axis are for grains of all orientations side by side. In so low a symmetry the axes are the conductivity's principal ones, which are found anew at each doping and temperature.", "While one sign of carrier conducts, the coefficient depends on how the relaxation time changes with energy, and not on its length. The second set of values has scattering in proportion to the density of states, which in doped crystals missed measurements by more, nearly always falling short, and sometimes had the wrong sign.", "The highest power factor is sought among the dopings of 10¹⁷ to 10²¹ per cm³ that give the coefficient the carriers' own sign, and leave the Fermi level within 0.5 eV of the gap.", "Doping only moves the Fermi level in the static crystal's bands, which is crude at 10²¹ per cm³. Phonon drag and polarons are left out, and whether the crystal can be so doped or so heated isn't calculated.", "The remaining notes are on the crystal's structure and ground state.", "Without spin–orbit coupling, a narrow gap in r²SCAN+rVV10 of a compound of Sb, Te, Hg or Tl can be too wide as well as too narrow."], "caution": "Some of these results are doubtful; see the notes after them.", "structure": {"cell": {"a": 7.898, "b": 11.54, "c": 12.559, "alpha": 90.37, "beta": 108.2, "gamma": 90.02}, "sites": [["Sb", "2i", 0.0493, 0.0288, 0.3581], ["Sb", "2i", 0.1053, 0.171, 0.9699], ["Sb", "2i", 0.1381, 0.6721, 0.5292], ["Sb", "2i", 0.1985, 0.5413, 0.1464], ["Sb", "2i", 0.3139, 0.4683, 0.8601], ["Sb", "2i", 0.3562, 0.3255, 0.4668], ["Sb", "2i", 0.3852, 0.8298, 0.0282], ["Sb", "2i", 0.4452, 0.9642, 0.6465], ["Se", "2i", 0.0241, 0.306, 0.7915], ["Se", "2i", 0.0596, 0.4459, 0.3689], ["Se", "2i", 0.098, 0.6306, 0.9469], ["Se", "2i", 0.2277, 0.8086, 0.7103], ["Se", "2i", 0.2669, 0.1867, 0.2876], ["Se", "2i", 0.3109, 0.0521, 0.8715], ["Se", "2i", 0.3503, 0.8682, 0.4486], ["Se", "2i", 0.4382, 0.5566, 0.6272], ["Se", "2i", 0.4806, 0.6962, 0.2111], ["S", "2i", 0.1478, 0.1194, 0.5452], ["S", "2i", 0.1834, 0.9383, 0.1169], ["S", "2i", 0.3996, 0.382, 0.0477]], "relaxed_in": "r²SCAN+rVV10", "starting_structure": "an ordered model of a disordered alloy, made by putting other elements into a structure from the Materials Project or the Crystallography Open Database and relaxing it with the learned potential PET-OMat"}, "values": {"net_doping_per_cm3": [1e+18, 1e+19, 1e+20, 1e+21], "seebeck_coefficient_microvolt_per_K": {"300 K": [594, 397, 204, 43], "600 K": [667, 469, 272, 90], "900 K": [458, 510, 316, 128]}, "seebeck_coefficient_with_scattering_by_density_of_states_microvolt_per_K": {"300 K": [541, 344, 160, 0], "600 K": [619, 421, 225, 40], "900 K": [111, 456, 268, 78]}, "seebeck_coefficient_by_axis_microvolt_per_K": {"best conducting": {"300 K": [591, 394, 202, 59], "600 K": [660, 462, 266, 104], "900 K": [326, 515, 323, 137]}, "second": {"300 K": [616, 418, 224, 31], "600 K": [687, 489, 290, 76], "900 K": [588, 510, 314, 119]}, "third": {"300 K": [567, 369, 171, 17], "600 K": [634, 436, 240, 76], "900 K": [594, 491, 296, 122]}}, "conductivity_over_relaxation_time_1e18_per_ohm_m_s": {"300 K": [0.022, 0.22, 2.1, 14], "600 K": [0.017, 0.17, 1.6, 12], "900 K": [0.015, 0.12, 1.2, 9.2]}, "conductivity_over_relaxation_time_by_axis_1e18_per_ohm_m_s": {"best conducting": {"300 K": [0.031, 0.31, 3.0, 21], "600 K": [0.023, 0.23, 2.2, 17], "900 K": [0.023, 0.17, 1.6, 14]}, "second": {"300 K": [0.021, 0.21, 2.2, 18], "600 K": [0.019, 0.19, 1.9, 14], "900 K": [0.018, 0.15, 1.5, 11]}, "third": {"300 K": [0.013, 0.13, 1.2, 4.1], "600 K": [0.0076, 0.075, 0.7, 3.8], "900 K": [0.0055, 0.049, 0.47, 3.2]}}, "undoped_seebeck_coefficient_microvolt_per_K": {"600 K": -527, "900 K": -399}, "undoped_seebeck_coefficient_with_scattering_by_density_of_states_microvolt_per_K": {"600 K": -826, "900 K": -576}, "undoped_seebeck_coefficient_by_axis_microvolt_per_K": {"best conducting": {"600 K": -765, "900 K": -532}, "second": {"600 K": 38, "900 K": -50}, "third": {"600 K": 126, "900 K": -39}}, "undoped_conductivity_over_relaxation_time_1e18_per_ohm_m_s": {"600 K": 0.00023, "900 K": 0.014}, "undoped_conductivity_over_relaxation_time_by_axis_1e18_per_ohm_m_s": {"best conducting": {"600 K": 0.0005, "900 K": 0.029}, "second": {"600 K": 0.00015, "900 K": 0.0086}, "third": {"600 K": 4.8e-05, "900 K": 0.0026}}, "undoped_carriers_of_each_sign_per_cm3": {"600 K": 3400000000000000.0, "900 K": 2.4e+17}, "fermi_level_below_the_valence_band_top_eV": {"300 K": [-0.12, -0.05, 0.01, 0.14], "600 K": [-0.29, -0.17, -0.05, 0.12], "900 K": [-0.49, -0.31, -0.13, 0.08]}, "conductivity_mass_in_electron_masses": {"300 K": [1.3, 1.3, 1.3, 2.0], "600 K": [1.7, 1.7, 1.7, 2.5], "900 K": [2.3, 2.3, 2.4, 3.0]}, "seebeck_mass_in_electron_masses": {"300 K": [2.2, 2.2, 2.1, 1.4], "600 K": [1.9, 1.9, 1.9, 1.6], "900 K": [1.8, 1.8, 1.8, 1.6]}, "highest_power_factor_over_relaxation_time_1e10_W_per_m_K2_s": {"300 K": 9.3, "600 K": 15, "900 K": 18}, "doping_at_that_power_factor_per_cm3": {"300 K": 2e+20, "600 K": 3e+20, "900 K": 5e+20}, "seebeck_coefficient_at_that_power_factor_microvolt_per_K": {"300 K": 165, "600 K": 183, "900 K": 188}, "gap_of_these_bands_eV": 1.11}, "ground_state": {"method": "r²SCAN+rVV10", "program": "dft", "energy_above_hull_meV_per_atom": 3, "magnetic_order": "none"}, "notes_on_the_results": {"notes": ["The undoped crystal's own electrons and holes change the coefficient by 10 μV/K or more up to 10¹⁸ per cm³ at 900 K, and the second set's often at heavier doping and lower temperature too. Those values hang on the gap, and on giving electrons and holes the same relaxation time. r²SCAN usually makes a gap too narrow. In the DFT code and without spin–orbit coupling, HSE06 gives these bands a gap of 1.48 eV.", "The bands have a gap of 1.11 eV, against a gap of 1.18 eV without spin–orbit coupling.", "Within 0.3 eV of their top, the valence bands have maxima at a point near k = (0, 0.14, −0.42) (one valley), at the zone-boundary point k = (0, 0, 0.5) (one valley, 0.03 eV lower), at the zone-boundary point k = (0, 0, 0.5) (one valley, 0.26 eV lower) and at a point near k = (0.12, 0, −0.53) (2 valleys, 0.30 eV lower). Here k is in the reciprocal axes of the conventional cell. Valleys with a barrier of under 15 meV between them count as one.", "The undoped values hang on the gap, and the coefficient above all on the assumption that electrons and holes have the same relaxation time. At 600 K they hold only for a perfect crystal, since a real one's defects can outnumber so few carriers. At 600 K the coefficient can be tens of μV/K off, since the sums count no state over 18 kT from the Fermi level. At 300 K the gap is too wide for the sums to give them."], "on_the_method": {"known_error": "In our only tests with gaps over 1 eV in r²SCAN, on three oxides and TiCoSb, whose gaps reach 2.2 eV, it fell short of all 14 measured coefficients, typically by a third."}}, "run_times": {"this_property": ["r²SCAN single point, 2 runs (40 atoms): 44 s (12 k-points) and 79 s (40 k-points) on 4 vCPUs.", "r²SCAN single point with band energies, 3 runs (40 atoms, 12 k-points): from 31 s (bands at 28 k-points) to 71 s (bands at 29 k-points) on 16 vCPUs, summing to 2.6 min.", "r²SCAN single point with band energies (40 atoms, 12 k-points, bands at 15 k-points): 45 s on 4 vCPUs (AMD EPYC 9R45).", "r²SCAN+SOC single point with band energies, 7 runs (40 atoms, 12 k-points): from 2.3 min (bands at 22 k-points) to 5.2 min (bands at 63 k-points) on 16 vCPUs, summing to 31 min.", "BoltzTraP2, band interpolation and Boltzmann transport (40 atoms, 29 bands, 383 irreducible k-points): 6 s on 4 vCPUs (AMD EPYC).", "BoltzTraP2, band interpolation and search for valleys (40 atoms, 29 bands, 383 irreducible k-points): 4 s on 4 vCPUs (AMD EPYC).", "Together these used 9.1 vCPU-hours."]}}